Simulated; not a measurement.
{"defect": "a dangling bond on Si, backed by three N", "passivant": "Br", "place": "2.0 Å into the amorphous Si₃N₄ from interface 1, Si₃N₄ under SiO₂", "stack": "SiO₂ on Si₃N₄", "series": ["one dangling bond's passivants (at H95, a dangling bond on Si, backed by three N) in a stack of SiO₂ on Si₃N₄, by the passivant", "Br on the dangling bonds in a stack of SiO₂ on Si₃N₄"], "model": "The clean cell has 264 atoms and is 11.3 × 11.3 Å in the plane. It repeats 14 Å of amorphous Si₃N₄ and 12 Å of amorphous SiO₂, with no vacuum. The two glasses are one small, fully bonded network, of about 2.8 g/cm³ in the nitride and 2.3 in the oxide. 7% of the nitride's atoms are H, which its band edges and permittivity leave out. The cell is one of 48 networks that were annealed by switching bonds under a model of springs, with 11 H atoms on chosen sorts of site. The learned potential PET-MAD relaxed the lowest, and r²SCAN chose among eight for a low energy, a clean gap and a usual density. The cell was aged until 47 anneals and pushes with PET-MAD proposed nothing that r²SCAN put 0.01 eV lower. r²SCAN then relaxed its atoms and its period. A real interface has many local structures, and this is only one.", "method": "Plane-wave PAW DFT in our DFT code, with waves that fade out about a cutoff of 510 eV and end at 561, the one k-point (¼, ¼, ¼) and 0.01 eV of Gaussian smearing. The meta-GGA r²SCAN and the screened hybrid HSE06 each relaxed all the atoms, at a fixed lattice. The learned potential PET-MAD, which knows no charge, relaxed 12 starts of the bare defect and 40 with the passivant, and proposed their forms. Rough neutral single points, and then the relaxed states' orbitals, suggested which charges could be stable with the Fermi level between about -0.3 and 4.7 eV on HSE06's scale below. No charge past ±4 was tried, nor past ±2 in a cell that differs from the clean one only by an O atom or an added H. r²SCAN relaxed the likeliest forms, and any that were built by rule, with the charge +1, 0 or −1 when bare and 0 with the passivant. In each charge that the passivated one held, it also relaxed any new form among the lowest two that another learned potential found from those forms and 32 or more distortions. For the passivated defect that search had two rounds, whose starts and forms are counted together, repeats included. The second had more and other distortions, and handed up to twice as many forms to r²SCAN. HSE06 relaxed the lowest of them, and further starts. Each charge's lowest state was then solved again with a free spin and a search for lower electronic states. A charge counts only if it stays at the defect, and its periodic images are removed by this study's own solution of Komsa and Pasquarello's model for layered dielectrics. The single points are only of the charges that HSE06 holds. So small a cell can't show a shallow level. A layer's band edges are calculated apart, in the same functional on a k-mesh, and lined up by the potential at its inner atoms. They are the bulk material's, and lack a thin layer's confinement, though a monolayer's are those of the lone sheet. A crystal's have r²SCAN's shift from spin–orbit coupling, which nothing else has, and a glass's lie in the tails of its bands. No energy has vibrations or temperature.", "known_errors": "Against 10 measured activation energies of H₂'s reaction with dangling bonds and of the H's loss, with zero-point terms, HSE06 was 0.35 eV off on average (16% of their size). That missed our marks, but beat predicting no change between like cases. The others' mean misses were: HISS 0.36 eV (17%), r²SCAN 0.39 eV (18%). At the Si and Ge of a channel, its barriers counted from H₂ in the gas were on average 0.33 eV too low (21%), and its energies to free an H atom 0.48 eV too high (18%). Some of the measured barriers count from H₂ dissolved in the oxide, which could move that first error by 0.1 eV (6%) either way. Those are all in Si, SiGe, SiC or SiO₂, and no other material's, passivant's or step's energy was checked. r²SCAN's anharmonic X–H stretches were on average 2.6% from 12 measured ones, some of them on free surfaces. That failed our check, as it did no better between like cases than predicting no change. Against 10 measured levels of dangling bonds at Si and SiC under SiO₂, HSE06 was 0.58 eV off on average (28% of the gap). That failed our check, as it did no better between like cases than predicting no change. On Si its +1/0 levels were on average 0.31 eV too low (28%), and its 0/−1 levels 0.13 eV too high (12%). On SiC those of a C adatom over a second-layer C, which may not be the measured centre, were 2.01 eV too high (62%). Against 46 measured levels of main-group defects in bulk crystals, placed in the middle of such stacks' channels, HSE06 gave a value for 43, and was 0.13 eV off on average (7% of the gap). That missed our marks, but beat predicting no change between like cases. Against 24 measured levels of transition metals placed likewise, HSE06 was 0.18 eV off on average (13% of the gap). That passed our check. Against 9 measured levels in insulators, which are less surely assigned, HSE06 gave a value for 7, and was 0.54 eV off on average (8% of the insulator's calculated gap), mostly too low. That missed our marks, but beat predicting no change between like cases. Against 36 measured valence offsets at insulators, HSE06 was 0.73 eV off on average (36% of their size), mostly too low. That missed our marks, but beat predicting no change between like cases. HSE06's isotropic hyperfine couplings were a median of 22% from 9 measured ones. That missed our marks, but beat predicting no change between like cases. This stack's HSE06 barrier for holes from amorphous Si₃N₄ into amorphous SiO₂, as a mean over its interfaces, is 0.28 eV (11%) under one laboratory's measurement. At the nitride's K centre (a dangling bond on Si with three N behind it), HSE06 had the neutral's spin on that Si, as measured, at 6 of 6 sites, and the measured negative U at 2 of 6 sites (with no value at 1). The mean of its two levels was 1.22 eV too low (27% of the gap). This is no independent check. A 4×4 k-mesh moved r²SCAN's formation energies of seven defects by up to 0.03 eV (about 1%) in a stack on Si that is 12 Å wide, and a Si vacancy's by 0.18 eV (about 5%) in one of 11 Å. The search for forms had one round unless the method says two, and it can miss a lower one, above all in a glass. After one round, a harder search put some charge over 0.1 eV lower in r²SCAN in 18 of 70 random defects, by 0.55 eV on average (19% of those formation energies) and up to 1.3. After two, a third round did so in 8 of 50 others, by 0.47 eV on average (23% of those formation energies) and up to 1.0. A state with fewer than two unpaired electrons had our DFT code's light search for lower electronic states, and its standard one lowered none of 180 such states. In 139 defects, VASP's r²SCAN levels on the same structures differed by 0.02 eV on average (0.8% of the first layer's HSE06 gap). In 73 cases drawn at random, a wider search from another seed found a passivated form over 0.1 eV lower in r²SCAN for 21, by up to 3.44 eV (74% of its binding energy). In 69 cases, VASP's r²SCAN binding energy on the same structures differed by 0.03 eV on average (0.5%).", "notes": ["The stack was built round an H atom at this site, so a larger passivant may have less room than one that was there as the insulator grew.", "In each charge the search preferred forms in which the passivant stays as a cap on that atom. One with other bonds can be lower.", "Bare: A level within about 1 eV of an edge of amorphous Si₃N₄ may be that of a carrier which the glass traps by itself, beside the defect.", "With the passivant: No other charge was run, as no form had an orbital at the defect that could take one in that range. This cell can't show a shallow level."], "conventions": "Edges, levels and orbitals count from each functional's own valence edge of amorphous Si₃N₄, where that layer comes nearest to the bare defect. A built-in field makes that edge vary with depth, which moves any energy that changes the charge. A binding energy is what it takes to remove the passivant, and a reaction energy is negative where passivation gives energy off. An energy at an edge or at mid-gap has the Fermi level there in amorphous Si₃N₄, and each defect in its lowest held charge. Atoms keep their numbers in the clean stack, added ones follow those, and z runs across the layers. Each near atom is at its periodic image nearest the defect, so a bond may cross the cell's edge. An IAO charge is an atom's charge in our DFT code's intrinsic atomic orbitals.", "band_edges_eV": {"HSE06": {"amorphous Si₃N₄": {"valence": 0.0, "conduction": 4.44}, "amorphous SiO₂": {"valence": -2.42, "conduction": 5.05}}, "HISS": {"amorphous Si₃N₄": {"valence": 0.0, "conduction": 5.27}, "amorphous SiO₂": {"valence": -2.64, "conduction": 5.9}}, "TASK": {"amorphous Si₃N₄": {"valence": 0.0, "conduction": 4.51}, "amorphous SiO₂": {"valence": -2.35, "conduction": 6.15}}, "r²SCAN": {"amorphous Si₃N₄": {"valence": 0.0, "conduction": 3.55}, "amorphous SiO₂": {"valence": -2.19, "conduction": 4.18}}}, "binding_energy_eV": {"against a free Br atom": {"with both in charge 0": {"HSE06": 3.58, "HISS": 3.67, "r²SCAN": 3.76}, "at the valence edge": {"HSE06": 2.48, "HISS": 2.15, "r²SCAN": 3.35}, "at mid-gap": {"HSE06": 3.58, "HISS": 3.67, "r²SCAN": 3.76}, "at the conduction edge": {"HSE06": 1.92, "HISS": 1.81, "r²SCAN": 2.42}}}, "reaction_energy_at_mid-gap_eV": {"exchanging atoms with Br₂ molecules": {"HSE06": -2.45, "HISS": -2.61, "r²SCAN": -2.62}, "from HBr, giving off 1/2 H₂": {"HSE06": -1.9, "HISS": -2.04, "r²SCAN": -2.08}}, "effect on the gap of amorphous Si₃N₄": {"bare, it has a deep level in the gap; with the passivant, it is neutral across the gap": ["HSE06", "HISS", "r²SCAN"]}, "lowest_held_charges_as_the_Fermi_level_rises_through_that_gap": {"bare": {"HSE06": ["+1", "0", "−1"], "HISS": ["+1", "0", "−1"], "TASK": ["+1", "0", "−1"], "r²SCAN": ["+1", "0", "−1"]}, "passivated": {"HSE06": ["0"], "HISS": ["0"], "r²SCAN": ["0"]}}, "charge_transition_levels_eV": {"bare": {"+1/0": {"HSE06": 1.11, "HISS": 1.52, "TASK": 0.49, "r²SCAN": 0.42}, "0/−1": {"HSE06": 2.78, "HISS": 3.42, "TASK": 2.61, "r²SCAN": 2.21}}, "passivated": "No deep level was found."}, "agreement_of_the_functionals": {"spread_of_the_binding_energy_at_mid-gap": "0.18 eV, or 5% of HSE06's binding energy", "all_give_the_reaction_with_the_elements_one_sign": true, "all_give_one_effect_on_the_gap": true}, "bare_at_mid-gap_in_HSE06": [{"charge": "0", "net_spin_moment_mu_B": 1, "atoms": [{"atom": "Si94", "bonds_angstrom": {"N82": 1.719, "N28": 1.722, "N33": 1.766}, "bond_angles_degrees": [97.6, 108.9, 111.4], "iao_charge": 1.12, "iao_charge_in_the_clean_stack": 1.28}], "largest_move_of_a_host_atom_angstrom": {"within 5 Å": 0.09, "beyond": 0.01}, "hirshfeld_spins": {"Si94": 0.65}, "hyperfine_couplings_MHz": [{"atom": "Si94", "isotope": "Si-29", "isotropic": -873.9, "principal_values": [-1010.9, -806.0, -804.7]}, {"atom": "N33", "isotope": "N-14", "isotropic": 34.1, "principal_values": [30.4, 30.8, 40.9]}, {"atom": "N28", "isotope": "N-14", "isotropic": 21.2, "principal_values": [18.3, 18.6, 26.6]}, {"atom": "N82", "isotope": "N-14", "isotropic": 20.0, "principal_values": [17.1, 17.4, 25.7]}], "localised_orbitals": [{"eV": 0.42, "spin": "up", "filling": 1.0, "share_on_the_near_atoms": 0.93, "largest_shares": {"Si94": 0.53, "N33": 0.09}}, {"eV": 3.48, "spin": "down", "filling": 0.0, "share_on_the_near_atoms": 0.92, "largest_shares": {"Si94": 0.55}}], "included_correction_for_periodic_images_eV": 0.0}], "passivated_in_HSE06": [{"charge": "0", "net_spin_moment_mu_B": 0, "atoms": [{"atom": "Br265", "bonds_angstrom": {"Si94": 2.204}, "iao_charge": -0.19}, {"atom": "Si94", "bonds_angstrom": {"N82": 1.703, "N28": 1.704, "N33": 1.74, "Br265": 2.204}, "bond_angles_degrees": [99.6, 105.9, 109.1, 112.5, 114.3, 114.6], "iao_charge": 1.35, "iao_charge_in_the_clean_stack": 1.28}], "new_bonds_angstrom": {"Si94–Br265": 2.2}, "largest_move_of_a_host_atom_angstrom": {"within 5 Å": 0.2, "beyond": 0.11}, "included_correction_for_periodic_images_eV": 0.0, "near_atoms_angstrom": {"Br265": [-0.85, -0.4, -0.57], "Si94": [0.85, 0.4, 0.57], "N33": [2.03, -0.89, 0.63], "N28": [1.75, 1.55, -0.3], "N82": [0.44, 1.05, 2.09], "H89": [0.28, -2.3, -1.18], "O196": [-2.19, 1.68, 0.79], "Si151": [2.42, -1.42, -1.01], "H83": [0.92, 1.93, 2.19], "N88": [1.19, -2.42, -1.61], "O209": [-1.72, -0.34, 2.73], "Si111": [2.38, 1.47, -1.9], "Si110": [-0.75, 0.86, 3.32], "N27": [2.73, -0.18, -2.25], "Si109": [3.31, -0.51, 1.73], "Si106": [-3.32, 2.05, -0.35], "Si128": [3.32, 2.09, 0.27], "N64": [-3.56, 1.06, -1.74], "N72": [4.17, 0.89, 1.2]}}], "higher_forms_with_the_passivant": {"charge 0": {"r²SCAN": [{"eV_higher": 0.92, "net_spin_moment_mu_B": 0, "new_bonds_angstrom": {"N28–H83": 1.03, "Si94–Br265": 2.24}, "broken_bonds_angstrom": {"N82–H83": 2.84}}]}}, "run_times": ["r²SCAN relaxation in our DFT code, 11 runs (263 to 264 atoms): 37 to 160 s each on 16 vCPUs (AMD EPYC, Intel Xeon).", "search of the defect's forms with the learned potential PET-MAD, 3 runs (263 to 264 atoms): 198 to 359 s each on 16 vCPUs (AMD EPYC, Intel Xeon).", "r²SCAN single point with a search for lower states in our DFT code, 5 runs (263 to 264 atoms): 89 to 252 s each on 16 vCPUs (AMD EPYC, Intel Xeon).", "r²SCAN rough single points on the proposed forms in our DFT code, 3 runs (263 to 264 atoms): 17 to 87 s each on 16 vCPUs (AMD EPYC, Intel Xeon).", "HSE06 relaxation in our DFT code (264 atoms): 22 s on one H200.", "HSE06 single point with a search for lower states in our DFT code, 4 runs (263 to 264 atoms): 28 to 32 s each on one H200.", "HSE06 relaxation in our DFT code, 4 runs (263 to 264 atoms): 174 to 485 s each on 16 vCPUs (AMD EPYC, Intel Xeon 6975P-C).", "HISS single point with a search for lower states in our DFT code (263 atoms): 49 s on one H100.", "HISS single point with a search for lower states in our DFT code, 3 runs (263 to 264 atoms): 43 to 62 s each on one H200.", "TASK single point with a search for lower states in our DFT code, 4 runs (263 to 264 atoms): 89 to 136 s each on 16 vCPUs (AMD EPYC).", "relaxations with a learned potential, and not DFT, 2 runs (264 atoms): 7 to 15 s each on one shared H100.", "HSE06 single point with a search for lower states in our DFT code (264 atoms): 555 s on 32 vCPUs (AMD EPYC).", "HISS single point with a search for lower states in our DFT code (264 atoms): 586 s on 32 vCPUs (AMD EPYC)."]}